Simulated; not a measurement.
{"formula": "GaF3", "space_group": "R-3c", "property": "relaxed structure and ground state", "method": {"name": "vdW-DF3-opt2", "program": "VASP 6.6.1", "in_general": "The crystal is relaxed with density functional theory in VASP, a plane-wave PAW code, using vdW-DF3-opt2, a nonlocal van der Waals functional, with spin. DFT starts from a learned potential's guess (PET-MAD or PET-OMat) where that lies near the starting structure, and from the starting structure too where the guess goes far. A few collinear magnetic orders are tried wherever a moment survives, and the relaxation keeps the starting symmetry unless such an order lowers it. All this is at 0 K, for perfectly ordered crystals, without zero-point energy, spin–orbit coupling or a Hubbard U. VASP gives the energies, forces and stresses, and our own optimiser moves the atoms and the cell, with the stress corrected for the finite cutoff."}, "values": {"volume_Å3_per_atom": 11.52, "density_g_per_cm3": 4.57, "formation_energy_eV_per_atom": -2.707, "band_gap_eV": 4.93, "least_direct_gap_eV": 4.98, "magnetic_order": "none"}, "structure": {"cell": {"a": 4.91, "c": 13.244}, "sites": [["Ga", "6b", 0, 0, 0], ["F", "18e", 0.3669, 0, 0.25]], "relaxed_in": "vdW-DF3-opt2", "starting_structure": "a measured one from the Crystallography Open Database", "before_relaxation": {"space_group": "R-3c", "cell": {"a": 5.012, "c": 12.99}, "sites": [["Ga", "6b", 0, 0, 0], ["F", "18e", 0.3924, 0, 0.25]]}}, "measured": ["Measured at an unlisted temperature: a = 5.012 Å and c = 12.990 Å (Zeitschrift für Kristallographie - New Crystal Structures 216, 18, 2001; COD 8100893). The relaxed volume is 2.1% smaller. In the measured cell, the relaxed fractional coordinates put every atom within 0.13 Å of its measured place."], "notes_on_the_results": {"notes": ["Relaxed GaF₃: space group R-3c, 8 atoms in the primitive cell, 11.52 Å³ per atom, 4.57 g/cm³", "Neighbours: Ga has 6 F at 1.91 Å [GaF₆ octahedron]. F has 2 Ga at 1.91 Å (140° apart). The shortest Ga–Ga distance is 3.59 Å.", "Formation energy: −2.707 eV per atom, from α-Ga (space group Cmce) and F₂ molecules.", "Magnetism: no moments survive from a start with parallel spins.", "Band gap (vdW-DF3-opt2): 4.93 eV, indirect, from a point near k = (0.13, 0.13, 0) to Γ. The least direct gap is 4.98 eV, at Γ. Here k is in the reciprocal axes of the conventional cell."]}, "run_times": {"this_calculation": ["VASP, vdW-DF3-opt2 single point, 2 runs (8 atoms): 15 s (4×4×4 k-mesh, spin-polarised, light settings) and 27 s (6×6×6 k-mesh) on 16 vCPUs (AMD EPYC).", "The learned potential PET-OMat, finite-difference Hessian to precondition DFT's relaxation (8 atoms): 13 s on 4 vCPUs (AMD EPYC).", "VASP, vdW-DF3-opt2 relaxation (8 atoms, 4×4×4 k-mesh, 3 steps): 50 s on 16 vCPUs (Intel Xeon).", "VASP, vdW-DF3-opt2 single point with band energies (8 atoms, 100 k-points, bands at 113 k-points): 39 s on 16 vCPUs (AMD EPYC).", "Together these used 36 vCPU-minutes."]}}